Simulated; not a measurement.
{"formula": "Nb2Te3", "space_group": "C2/m", "property": "barrier to an atom's migration", "of": {"atom": "Te", "mechanism": "interstitial", "path": "the easiest"}, "method": {"name": "r²SCAN+rVV10 in a supercell, on paths from nudged elastic bands in the learned potential PET-OMat", "program": "The DFT code, with UPET 0.3.1 and ASE 3.30 for the paths", "known_error": ""}, "notes": ["The barrier is the least energy, above the lowest form of one isolated interstitial, at which the hops that were found join into an endless path. The energy to make the interstitial, its binding to other defects, and zero-point motion are left out.", "The potential's own figures, the hops' lengths and the size corrections come from structures that the learned potential PET-OMat relaxed and DFT didn't. The potential was trained on PBE.", "Each energy has its own size correction, for the strain between the defect and its periodic copies, which the potential finds in a cell of 300 atoms.", "Within one search, any second potential only recalculates the energies, with no atom moved, and its figures aren't given here.", "An element's sites are numbered in the order in which the structure lists them.", "The search follows a limited number of forms and hops, and can miss a lower path.", "Fixed settings of the search for hops, unless a run says otherwise: BFGS relaxes the defect's forms to 0.015 eV/Å or for 150 steps, whichever comes first. Each hop is first relaxed halfway along, in up to 5 of the roomiest ways past the atoms in between. Only hops that may bear on a barrier, and a few more, get a band, by one of those ways. Another way gets one only if its middle lies below that band's top, so a lower way can be missed. A band starts with 5 to 9 images between its ends, and has springs of 1 eV/Å² and the improved tangent. FIRE moves it to 0.3 eV/Å or for 25 steps, and then, with its top image climbing and looser limits for the others, to 0.04 eV/Å or for 80 steps. A band that passes a resting place is split there. A top image that hasn't settled is then moved on its own, by BFGS. A hop is given up if its ends relax to other places, if over 0.12 eV/Å is left on its top image, or if an atom jumps over 2.2 Å between images. In a larger cell BFGS relaxes each form and saddle to 0.01 eV/Å or for 110 steps, with a saddle kept from moving along its unstable mode, or along its band if none is found. It counts as lost there if its fastest atom's distance to one of its 4 nearest neighbours changes by over 0.3 Å. Any band still running 120 minutes into the search is stopped, and so is any relaxation at 180 minutes.", "Fixed settings of the denser bands in PET-OMat: up to 12 hops that still have no saddle, and may decide the easiest path or the barrier that was asked for, get such bands from two starts, and keep the lower. Those have 7 to 35 images between their ends, whatever number the run has set, and springs of 5 eV/Å². FIRE moves them whole for up to 250 steps, and only then do their top images climb, by BFGS. They are given up 220 minutes into the search, and in this potential the search's other two limits on time are 180 minutes longer than usual.", "Fixed settings of DFT's correction of a hop: it takes up to 10 quasi-Newton steps, which start from the potential's force constants and move no atom over 0.2 Å. They end once the next is predicted to change the energy by under 0.02 eV, or 0.06 after the last that is allowed, and that change is added. A saddle whose first forces reach 0.15 eV/Å (rms) is also tested by a step off it, if any step is left.", "The values leave out spin–orbit coupling."], "caution": "Some of these results are doubtful; see the notes after them.", "values": {"barrier_eV": 0.17, "path_crosses_the_crystal": "along b", "hops_calculated_in_DFT": [{"between": "form B and form D", "atoms_move_in_step": false, "atoms_move_by_Å": [1.04, 0.8], "saddle_above_the_lowest_form_eV": 0.07}, {"between": "form B and form C", "length_Å": 0.98, "direction": "in the ac plane", "saddle_above_the_lowest_form_eV": 0.12}, {"between": "form D and form D", "length_Å": 1.43, "direction": "along b", "saddle_above_the_lowest_form_eV": 0.17}], "energy_above_the_lowest_form_eV": {"form B": 0.0, "form D": 0.07, "form A": 0.1, "form C": 0.12}, "neighbours_of_the_atom_that_moves_farthest": {"at_the_limiting_saddle": "2 Nb at 2.85 to 2.96 Å and 3 Te at 2.61 to 3.01 Å", "nearest_other_atom_there": "Te at 3.26 Å", "nearest_Nb_there_had_they_not_moved": "2.67 to 3.07 Å"}, "size_correction_in_the_barrier_eV": -0.02, "by_the_learned_potential_alone": {"barrier_eV": 0.15, "energies_along_the_limiting_hop_without_size_correction_eV": [0.17, 0.18, 0.2, 0.2, 0.2, 0.18, 0.17], "limiting_hop_bows_by_Å": 0.1}}, "structure": {"cell": {"a": 15.151, "b": 3.696, "c": 10.544, "beta": 122.94}, "sites": [["Nb", "4i", 0.1684, 0, 0.3836], ["Nb", "4i", 0.2565, 0, 0.1267], ["Te", "4i", 0.09, 0, 0.8247], ["Te", "4i", 0.3727, 0, 0.4579], ["Te", "4i", 0.376, 0, 0.8478]], "relaxed_in": "r²SCAN+rVV10", "starting_structure": "a calculated one from the Materials Project"}, "ground_state": {"method": "r²SCAN+rVV10", "program": "dft", "energy_above_hull_meV_per_atom": 19, "magnetic_order": "none"}, "notes_on_the_results": {"notes": ["The supercell has 50 atoms and repeats every 10.5 Å, with the crystal's lattice held. The interstitial is neutral, since the crystal is a metal. PET-MAD was tried first, but didn't reach the saddle of a hop that might decide the barrier.", "As the potential relaxes it, without DFT, the interstitial can rest in several forms. Form A is at (0.03, 0.00, 0.47), with 1 Nb at 2.80 Å and 5 Te at 2.78 to 3.10 Å. Form B, which is 0.05 eV higher, is at (0.03, 0.39, 0.19), with 2 Nb at 2.75 to 2.97 Å and 3 Te at 2.65 to 3.06 Å. Form C, which is 0.05 eV higher, is a pair of Te atoms 2.65 Å apart, in place of one on a site of Te3. Form D, which is 0.13 eV higher, is a pair of Te atoms 2.68 Å apart, in place of one on a site of Te1.", "The potential's figures are counted from its own lowest form, which it puts 0.05 eV below the one that is lowest in r²SCAN+rVV10.", "On the potential's interstitial and saddle, r²SCAN+rVV10 found forces of 0.22 eV/Å (rms). Relaxing them in r²SCAN+rVV10 moved atoms by up to 0.17 Å. That took 1 step for the interstitial and 2 steps for the saddle.", "Of 40 candidate hops, the potential has a finished band for 23. The search dropped 2 of the 40 beforehand, for lying over about 5 eV halfway or for sliding to another resting place. With no correction for the cell's size, it has the limiting hop's top at 0.20 eV. The lowest hops that this calculation left to the potential are one from form B to form B, of 0.78 Å along b, with its top at 0.13 eV; one from form A to form A, of 1.32 Å along [1 0 −1], at 0.22 eV; one from form B to form C, in which 2 atoms move together, by 3.32 and 0.98 Å, at 0.33 eV. Those with no finished band include one from form D to form D, in which 3 atoms move, by 3.31, 1.04 and 1.04 Å, whose roughly relaxed middle lies at 0.27 eV.", "No barrier is given for all three directions, since DFT didn't settle the saddle in 10 steps from the learned potential's structure."]}, "run_times": {"this_property": ["The learned potential PET-MAD, relaxations and nudged elastic bands for an interstitial's hops, then single points of the smaller cell in PET-OMat (51 atoms, at least 17 paths, minima and saddles relaxed again with 301 atoms): 2.3 h on 16 vCPUs (AMD EPYC).", "The learned potential PET-OMat, relaxations and nudged elastic bands for an interstitial's hops, then single points of the smaller cell in PET-MAD (51 atoms, at least 23 paths, minima and saddles relaxed again with 301 atoms): 30 min on 16 vCPUs (AMD EPYC).", "The learned potential PET-OMat, finite-difference Hessian to precondition DFT's steps, 7 runs (51 atoms): 25 to 27 s each on 4 vCPUs (AMD EPYC), summing to 3.0 min.", "r²SCAN+rVV10 single point, 17 runs (51 atoms, 48 k-points): 60 s to 2.2 min each on 16 vCPUs (AMD EPYC), summing to 24 min.", "Together these used 52 vCPU-hours."]}}